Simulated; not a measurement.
{"formula": "LaAgSbF", "space_group": "P4/nmm", "property": "Mössbauer parameters", "of": {"nucleus": "121Sb"}, "method": {"name": "r²SCAN", "program": "dft", "known_error": "In our tests its isomer shifts missed 16 measured ones by 0.5 mm/s on average, and its quadrupole couplings missed 83 measured ones of various elements, three of them Sb's, by 10% in the median."}, "notes": ["The parameters are for atoms at rest. Velocities are for the γ ray of 37.13 keV. The coupling is eQVzz, for the ground level's tabulated quadrupole moment Q of −543 mb (Stone, IAEA, INDC(NDS)-0833, 2021).", "The isomer shift is against InSb, from the density at the nucleus by a straight line that is fitted to the measured shifts of 16 sites. In our tests that line put InSb itself at +0.47 mm/s, and not at zero. How well it ranks similar crystals hasn't been tested.", "Spin–orbit coupling is left out, which can move the gradients at and beside Sb. In our tests it moved some heavy elements' by next to nothing, and Bi's in Bi₂Se₃ by over half.", "The remaining notes are on the crystal's structure and ground state.", "r²SCAN puts Cu's and Ag's filled d levels too high, so such a compound's gap is typically 0.6 to 1.1 eV too narrow, and can close."], "values": {"sites": {"Sb": {"isomer_shift_mm_per_s": 1.51, "quadrupole_coupling_mm_per_s": -4.69, "Vzz_1e21_V_per_m2": 10.7, "asymmetry": 0, "Vzz_axis": "along c"}}}, "structure": {"origin_choice": 2, "cell": {"a": 4.298, "c": 9.291}, "sites": [["La", "2c", 0.25, 0.25, 0.3374], ["Ag", "2a", 0.75, 0.25, 0], ["Sb", "2c", 0.25, 0.25, 0.797], ["F", "2b", 0.75, 0.25, 0.5]], "relaxed_in": "r²SCAN", "starting_structure": "a calculated one from the Alexandria database"}, "ground_state": {"method": "r²SCAN", "program": "dft", "energy_above_hull_meV_per_atom": 54, "magnetic_order": "none"}, "notes_on_the_results": {"notes": ["By Löwdin's projections, Sb's valence shell holds 1.57 s and 4.06 p electrons, of which the p orbital along the axis of Vzz holds 1.34 electrons, and the two across it 1.36 each on average. These counts move charge from anions to cations, so they compare only between sites with like neighbours, and to about 0.03 electron. In our tests an imbalance of under 0.2 electron followed the gradient poorly. In a few test crystals an s electron was worth about −19 mm/s of shift, and a p electron +1."]}, "run_times": {"this_property": ["r²SCAN single point with electric field gradients (8 atoms, 2,352 k-points): 15 s on 16 vCPUs (Intel Xeon).", "r²SCAN single point with electric field gradients (8 atoms, 1,152 k-points): 41 s on 4 vCPUs (Intel Xeon).", "r²SCAN single point (8 atoms, 512 k-points): 34 s on 4 vCPUs (Intel Xeon).", "Together these used 9.0 vCPU-minutes."]}}